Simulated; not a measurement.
{"formula": "K2Li2P2O7", "space_group": "C2/c", "property": "orbital make-up of the electronic states", "method": {"name": "r²SCAN, with Löwdin's projections of the states", "program": "our DFT code", "known_error": "In our tests on 61 crystals, our DFT code and VASP agreed within 0.05 eV on a centre and 1 point on a share nine times in ten, but another choice of orbitals often changes a share by 10 to 60% of itself, and typically moves a centre by 0.1 eV, or by 0.3 for an early metal's d and 0.7 for a metal's p."}, "notes": ["Our DFT code projects the states on free atoms' orbitals, made orthogonal by Löwdin's method, and our own script averages over energy, so counts and shares are approximate.", "A shell's centre is the mean energy of the middle 80% of its filled states, over all its element's atoms, and its marks are the means around their 10% and 90% points. Its count includes its share of the bonds, so a formally empty shell has one too.", "What a shell has below the lowest energy that is counted, as in the 2s bands of N, O and F, is left out, so its count can be short.", "Energies are from the valence-band top, and states are counted down to −12 eV, or −17 for K 3p. A shell may have gaps between its marks, so its centre is a mean and needn't be a level. Weight in a distant band can pull a mark far out, and the centre too.", "The shares of the highest filled and the lowest empty state are means over any states that are degenerate with them. Those within 0.3 eV can differ, since a flatter band nearby can outweigh that state.", "The remaining notes are on the crystal's structure and ground state.", "The gap in r²SCAN is typically 20 to 30% too narrow, by our tests."], "caution": "Some of these results are doubtful; see the notes after them.", "values": {"filled_shells": {"K 3p": {"electrons_per_atom": 6.0, "centre_eV": -11.15, "lower_mark_eV": -11.2, "upper_mark_eV": -11.1}, "P 3p": {"electrons_per_atom": 1.1, "centre_eV": -4.74, "lower_mark_eV": -8.2, "upper_mark_eV": -2.2}, "O 2p": {"electrons_per_atom": 5.1, "centre_eV": -2.38, "lower_mark_eV": -5.8, "upper_mark_eV": -0.3}}, "shares_within_0.3_eV_of_the_valence_band_top_percent": {"O 2p": 98, "the rest": 2}, "shares_within_0.3_eV_of_the_conduction_band_bottom_percent": {"O 2p": 2, "P 3p": 1, "the rest": 97}, "shares_of_the_highest_filled_state_percent": {"O 2p": 99, "the rest": 1}, "shares_of_the_lowest_empty_state_percent": {"O 2p": 1, "the rest": 99}}, "structure": {"cell": {"a": 9.809, "b": 5.511, "c": 13.408, "beta": 110.29}, "sites": [["K", "8f", 0.0836, 0.1538, 0.1395], ["Li", "8f", 0.2137, 0.3698, 0.5709], ["P", "8f", 0.0863, 0.3515, 0.8652], ["O", "4e", 0, 0.5216, 0.25], ["O", "8f", 0.0282, 0.3027, 0.5852], ["O", "8f", 0.1597, 0.1246, 0.8438], ["O", "8f", 0.191, 0.4469, 0.422]], "relaxed_in": "r²SCAN", "starting_structure": "a calculated one from the Open Quantum Materials Database"}, "ground_state": {"method": "r²SCAN", "program": "our DFT code", "energy_above_hull_meV_per_atom": 0, "magnetic_order": "none"}, "notes_on_the_results": {"notes": ["The highest energy at which K 3p holds most of the states is −11.04 eV, and the next band begins 1.70 eV above that.", "The rest of the states lies in shells that aren't named, such as most elements' outer s, or in no orbital, as between the atoms. At the conduction-band bottom it is so large that the named shells are a poor description. Most metals' empty p shells aren't projected on, so their neighbours' counts and shares take in part of that weight."]}, "run_times": {"this_property": ["Our DFT code, r²SCAN single point with density of states (26 atoms, 6×6×6 k-mesh, 12×12×12 k-mesh for the density of states): 93 s on 16 vCPUs (AMD EPYC)."]}}